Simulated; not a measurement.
{"formula": "MnAl2Te4", "space_group": "I-4", "property": "magnetic ordering temperature, exchange couplings and magnons", "method": {"name": "r²SCAN+rVV10 fit to collinear orders' energies, with a classical Monte Carlo", "program": "The DFT code and UppASD 6.0.2", "known_error": "On insulators in our tests, it came within a quarter of the measured ordering temperature for 8 of 17, and was mostly too high."}, "notes": ["These values belong to the calculated collinear order, which may well not be the real one, and another order would have others.", "The couplings are from the energies of collinear orders, with the relaxed crystal held. 12 runs were made, in cells of up to 28 atoms. The k-meshes have 12 to 36 points.", "The Curie–Weiss temperature is much rougher than an ordering temperature, and can have the wrong sign where couplings compete.", "A coupling's neighbours are the number of such pairs that an atom of its first site has, on average.", "With the same couplings, quantum spins S would have mean-field and Curie–Weiss temperatures (S + 1)/S times as large as these classical ones.", "For Cr, Mn, Fe and Ni, r²SCAN's couplings are about 1.2 to 2.2 times too strong (judging by Alaei et al., arXiv:2504.15764). Classical spins order too low, which partly hides that in the temperature.", "The values leave out spin–orbit coupling.", "The remaining notes are on the crystal's structure and ground state.", "Without a U, the gap in r²SCAN+rVV10 of a compound with moments on an open d shell can be several times too narrow.", "With spin–orbit coupling a gap in r²SCAN+rVV10 is usually too narrow, so it needn't be nearer the real one than the gap without.", "r²SCAN+rVV10 can choose the wrong magnetic order, or give one to a crystal that really has none."], "caution": "Some of these results are doubtful; see the notes after them.", "values": {"neel_temperature_K": null, "mean_field_temperature_K": null, "curie_weiss_temperature_K": -28, "model_keeps_the_order": null, "magnon_bandwidth_meV": null, "mean_spins_with_what_they_induce_μB": {"Mn": 5.0}, "chief_couplings": [{"pair": "Mn–Mn", "distance_Å": 6.11, "neighbours": 4, "spins": "half opposed", "J_meV": -0.32}, {"pair": "Mn–Mn", "distance_Å": 7.31, "neighbours": 8, "spins": "half opposed", "J_meV": -0.23}, {"pair": "Mn–Mn", "distance_Å": 8.64, "neighbours": 4, "spins": "opposed", "J_meV": -1.01}]}, "structure": {"cell": {"a": 6.11, "c": 11.792}, "sites": [["Mn", "2a", 0, 0, 0], ["Al", "2b", 0, 0, 0.5], ["Al", "2c", 0, 0.5, 0.25], ["Te", "8g", 0.2322, 0.2529, 0.6342]], "relaxed_in": "r²SCAN+rVV10", "starting_structure": "a calculated one from the Alexandria database"}, "ground_state": {"method": "r²SCAN+rVV10", "program": "dft", "energy_above_hull_meV_per_atom": 0, "magnetic_order": "antiferromagnetic"}, "notes_on_the_results": {"notes": ["They are fitted to E = −Σ J e·e over pairs of unit vectors, so a positive J favours parallel spins. There are 3 couplings, out to 8.6 Å, which take in those of longer bonds. The fit misses the energies by 0.10 meV per spin, where those energies span 5.7 meV per spin. So large a misfit could hide weak couplings that matter, so the results are rough.", "All of one atom's couplings add up to: Mn +4.02 meV. In such a sum each counts as positive where it favours this order. In the model, parallel spins lie 5.6 meV per spin above this order, with the structure held.", "Cooled in UppASD, the model ends in a spiral or canted state, 0.05 meV per spin below this order. That gain is 2.2% of the cooled state's energy. In that state the Mn–Mn pairs at 7.31 Å that are parallel in this order have a mean cosine of −0.14, and the Mn–Mn pairs at 7.31 Å that are opposed in this order have a mean cosine of −0.09. The gain is under twice what the fit misses its own energies by, so it doesn't show which state is really lower.", "In a classical Monte Carlo (UppASD) the cooled state orders at 8.0 K, against 16 K in mean field. Since that state isn't the collinear order that was calculated, neither of its temperatures is given as a value. The order's stiffness depends on distant couplings, which stand in for all longer ones, so the Monte Carlo's figure is rough."]}, "run_times": {"this_property": ["r²SCAN+rVV10 single point, 8 runs (spin-polarised): from 8 s (14 atoms, 24 k-points) to 18 s (28 atoms, 12 k-points) on 16 vCPUs (AMD EPYC), summing to 1.9 min.", "r²SCAN+rVV10 single point, 4 runs (14 atoms, spin-polarised): from 17 s (36 k-points) to 25 s (24 k-points) on 4 vCPUs (AMD EPYC), summing to 82 s.", "UppASD, classical Heisenberg Monte Carlo temperature scan with the model's ground state (2 spins and 16 couplings per cell, supercells of some thousands of spins): 34 s on 16 vCPUs (Intel Xeon).", "Together these used 44 vCPU-minutes."]}}